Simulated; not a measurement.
{"material": "amorphous SiO₂/largely crystalline HfO₂ with an oxide layer of 75% Pb and 25% Sm", "family": "dipole layers between amorphous silica and largely crystalline hafnia", "design": {"dopant": "Pb", "codopant": "Sm", "share": 25}, "added_cations_1e14_per_cm2": {"Pb": 5.44, "Sm": 1.81}, "method": "Learned potentials made this structure. NEP89 quenched the two films, and PET-MAD relaxed them, and then, with every mass set to 25 u, melted the middle of the stack at 5000 K, held it at 3200 K for 4.5 ps, cooled it to 1400 K in 9 ps and then to 100 K, and relaxed it. r²SCAN in our DFT code at 500 eV (PAW, Γ point, dipole correction) then relaxed it for up to 12 steps, towards 0.12 eV/Å. Atoms tagged 0 stayed where the potentials put them, and those tagged 2 moved as one body. The undoped stacks' and crystalline oxides' values were calculated beforehand in our DFT code, with the same PAW files. A threshold shift is the vacuum step of a blank, which is the same stack with a layer of HfO₂, less this stack's. The learned potential is poor for open 4f shells, so it melted Y in place of Sm, and only the DFT relaxation tells the two apart. There Sm is trivalent, with its 4f electrons held in the core, so their levels are left out of the gap.", "check_against_measurements": "This method missed its check: for six elements, differences between mean shifts were 0.32 V off, where 0.25 was allowed and predicting no change gives 0.44. That supports a large change's direction, and not its size. The other quantities are unchecked. No measured shift was compared for Pb. No measured shift was compared for Sm.", "limits": "There is no silicon channel, gate metal or fixed charge, and the layer was put at the interface by hand. The potentials have no explicit long-range electrostatics. PET-MAD's energies favour large dipoles more than r²SCAN's do, so it probably exaggerates differences between layers. The slab's free faces can set its gap. The melt's height is fixed by an assumed volume for each oxide, which the added thickness mostly repeats.", "note": "This is one small glass. Its step scatters from glass to glass by 0.6 to 1.2 V, depending on the layer, so only the mean of many is a prediction. A state's shares are as our DFT code divides it among the atoms, and another division would give other shares.", "caution": "Some of these results are doubtful; see the notes after them.", "zero_of_the_shifts": "The blank only adds HfO₂ to HfO₂, which should shift nothing, yet its vacuum step lies 0.26 ± 0.05 V from that of the stack with no layer, for an unknown cause. So the zero of these shifts is unsure by about that much, and those from the blank were mostly more negative than the measured ones.", "threshold_shift_of_all_cells_V": {"mean": -0.701, "standard_error": 0.072, "cells": 126, "mean_from_the_stack_with_no_layer": -0.436}, "r2SCAN": {"vacuum_step_hafnia_less_silica_eV": -1.288, "slab_gap_eV": 3.325, "highest_filled_state_shares": {"O": 0.74, "Si": 0.01, "Hf": 0.02, "Pb": 0.22, "Sm": 0.01}, "lowest_empty_state_shares": {"O": 0.34, "Si": 0.01, "Hf": 0.03, "Pb": 0.62, "Sm": 0.0}, "threshold_shift_V": -0.407, "largest_force_left_eV_per_angstrom": 0.078, "dopants": {"Pb": {"effective_coordination_number": 3.08, "oxygen_bond_angstrom": 2.335, "share_of_its_oxygens_on_Si": 0.47, "share_of_its_oxygens_on_Hf": 0.59}, "Sm": {"effective_coordination_number": 5.86, "oxygen_bond_angstrom": 2.338, "share_of_its_oxygens_on_Si": 0.46, "share_of_its_oxygens_on_Hf": 0.62}}, "Si_O_Si_bridges": 43, "oxygens_on_one_Si": 10, "O_O_bonds": 0}, "structure_from_the_learned_potentials": {"cell_angstrom": [10.5, 10.5, 30.0], "elements": "O O O O O Si Si O O O O O O O Si O O Si O O O Si Si Si Si O O Si O O O Si O Si O O O O O O O Si O O O Si O Si O O Si Si O O Si O Si O O Si Si O O O Si O Si O O Si O Si O O O O Hf Hf O Hf Hf O O O O O O O O Hf O O Hf Hf O Hf O Hf Hf O O O Hf O Hf Hf O Hf O Hf O O O O Hf O Hf Hf O Hf O Hf O Hf O O O O O O O O O O O O O O O Hf Hf Hf O O O Pb O O Sm Pb O O O Sm O Pb Pb O Pb O Pb", "tags": "00010000110000011110000101110100111110010010011010111110110100111001111021121221221111122221212221111121122211212212122211121112221211222121211211111111111111111", "positions_angstrom": [[8.595, 2.858, 5.406], [7.49, 2.323, 7.716], [4.572, 2.184, 8.0], [4.721, 6.838, 11.828], [8.938, 7.068, 8.657], [7.246, 3.088, 6.307], [4.482, 1.883, 6.411], [7.182, 4.684, 6.589], [7.348, 3.998, 11.893], [3.694, 0.767, 9.892], [0.291, 10.341, 8.07], [3.583, 8.041, 5.954], [9.866, 8.601, 6.364], [5.073, 6.066, 6.518], [10.054, 2.414, 6.008], [10.077, 4.452, 11.823], [0.014, 7.179, 11.843], [5.063, 1.52, 9.438], [5.811, 1.974, 12.803], [5.875, 2.416, 5.727], [7.478, 7.368, 6.555], [3.532, 6.531, 6.558], [8.811, 2.454, 8.638], [4.846, 8.093, 12.861], [6.568, 6.095, 7.092], [8.797, 3.563, 9.787], [2.232, 9.391, 10.76], [2.709, 1.238, 16.904], [2.935, 6.519, 8.078], [3.35, 5.097, 10.238], [10.207, 0.818, 5.67], [3.209, 9.513, 6.541], [1.548, 2.412, 16.864], [9.996, 8.779, 11.915], [0.765, 9.382, 12.827], [2.698, 0.681, 12.834], [8.97, 1.112, 9.502], [2.65, 5.409, 5.744], [6.499, 6.269, 8.713], [5.58, 2.777, 10.28], [4.184, 0.282, 6.166], [2.167, 3.931, 6.285], [0.857, 5.671, 9.76], [8.343, 9.506, 8.183], [10.048, 2.59, 7.618], [7.699, 6.854, 9.665], [4.772, 4.272, 12.251], [9.527, 10.202, 9.08], [8.555, 6.052, 10.744], [0.786, 3.398, 5.582], [3.806, 5.484, 11.769], [2.293, 9.74, 12.357], [9.945, 9.347, 10.387], [4.618, 8.72, 9.935], [10.195, 5.825, 10.931], [2.064, 4.099, 7.919], [3.36, 9.695, 9.663], [3.259, 8.605, 13.084], [1.741, 9.798, 5.946], [8.826, 3.414, 11.454], [8.673, 8.107, 7.388], [3.147, 9.31, 8.144], [8.719, 9.191, 12.752], [5.411, 7.71, 14.282], [5.988, 9.311, 10.496], [3.262, 2.797, 5.88], [2.335, 5.307, 8.99], [7.169, 8.253, 10.28], [6.178, 0.297, 9.808], [5.937, 3.243, 11.804], [5.726, 9.344, 12.136], [0.245, 10.005, 6.48], [3.994, 2.718, 24.528], [5.527, 0.898, 19.128], [2.58, 4.451, 18.592], [1.553, 2.717, 24.588], [9.377, 0.986, 20.493], [2.702, 4.467, 24.163], [9.202, 7.966, 22.574], [7.769, 0.662, 16.374], [0.114, 6.216, 23.064], [9.243, 9.722, 24.524], [5.075, 6.145, 20.844], [0.015, 4.47, 18.861], [1.867, 6.148, 16.61], [2.865, 1.193, 18.562], [7.289, 2.195, 17.521], [9.242, 2.721, 24.526], [6.801, 2.719, 24.581], [2.701, 0.966, 24.162], [6.482, 0.969, 22.763], [2.432, 7.892, 18.695], [7.948, 4.468, 24.155], [3.7, 4.453, 20.431], [1.553, 9.715, 24.587], [0.116, 2.718, 23.058], [9.205, 0.975, 22.57], [1.282, 2.802, 18.928], [3.884, 0.976, 20.424], [8.071, 9.954, 20.271], [10.005, 6.224, 20.903], [2.022, 10.289, 16.6], [2.701, 7.965, 24.164], [7.56, 4.77, 19.353], [9.216, 4.372, 20.406], [5.364, 6.219, 23.054], [6.478, 4.469, 22.764], [7.949, 7.968, 24.156], [5.122, 9.71, 21.007], [6.462, 2.82, 19.179], [3.954, 0.969, 22.576], [10.283, 7.831, 18.644], [6.802, 6.219, 24.58], [3.995, 9.721, 24.534], [9.256, 8.062, 20.419], [3.953, 7.973, 22.577], [3.559, 7.975, 20.426], [7.951, 0.969, 24.154], [1.23, 0.968, 22.772], [0.117, 9.716, 23.057], [7.549, 7.578, 19.492], [6.097, 6.203, 18.995], [2.603, 2.701, 20.528], [5.364, 2.718, 23.055], [8.025, 2.493, 20.385], [2.49, 6.148, 20.474], [10.488, 2.777, 20.915], [1.228, 4.469, 22.777], [1.555, 6.216, 24.594], [3.997, 6.219, 24.53], [10.475, 9.671, 20.892], [6.802, 9.719, 24.582], [5.068, 4.312, 18.854], [2.667, 9.823, 20.406], [9.199, 4.474, 22.571], [3.951, 4.472, 22.574], [9.243, 6.218, 24.535], [5.144, 2.751, 20.926], [1.23, 7.963, 22.775], [6.364, 9.524, 19.36], [5.363, 9.719, 23.058], [1.402, 6.186, 18.534], [8.692, 1.437, 14.824], [6.48, 7.97, 22.765], [7.07, 9.429, 17.45], [8.758, 7.976, 16.795], [0.04, 1.133, 18.89], [4.013, 1.531, 16.041], [1.255, 9.712, 18.612], [1.511, 6.833, 14.153], [5.018, 8.054, 19.049], [9.546, 10.005, 16.517], [5.582, 6.335, 17.121], [7.574, 0.553, 13.134], [6.495, 10.462, 15.043], [0.313, 0.721, 14.96], [3.944, 4.888, 16.599], [2.602, 5.545, 12.832], [5.002, 8.998, 16.038], [8.921, 1.959, 12.066], [3.73, 2.319, 13.879]]}, "structure_after_r2SCAN": {"cell_angstrom": [10.5, 10.5, 30.0], "elements": "O O O O O Si Si O O O O O O O Si O O Si O O O Si Si Si Si O O Si O O O Si O Si O O O O O O O Si O O O Si O Si O O Si Si O O Si O Si O O Si Si O O O Si O Si O O Si O Si O O O O Hf Hf O Hf Hf O O O O O O O O Hf O O Hf Hf O Hf O Hf Hf O O O Hf O Hf Hf O Hf O Hf O O O O Hf O Hf Hf O Hf O Hf O Hf O O O O O O O O O O O O O O O Hf Hf Hf O O O Pb O O Sm Pb O O O Sm O Pb Pb O Pb O Pb", "tags": "00010000110000011110000101110100111110010010011010111110110100111001111021121221221111122221212221111121122211212212122211121112221211222121211211111111111111111", "positions_angstrom": [[8.595, 2.858, 5.406], [7.49, 2.323, 7.716], [4.572, 2.184, 8.0], [4.719, 6.843, 11.794], [8.938, 7.068, 8.657], [7.246, 3.088, 6.307], [4.482, 1.883, 6.411], [7.182, 4.684, 6.589], [7.384, 3.951, 11.912], [3.721, 0.757, 9.898], [0.291, 10.341, 8.07], [3.583, 8.041, 5.954], [9.866, 8.601, 6.364], [5.073, 6.066, 6.518], [10.054, 2.414, 6.008], [10.108, 4.457, 11.803], [0.062, 7.168, 11.791], [5.08, 1.521, 9.436], [5.774, 1.976, 12.781], [5.875, 2.416, 5.727], [7.478, 7.368, 6.555], [3.532, 6.531, 6.558], [8.811, 2.454, 8.638], [4.855, 8.077, 12.847], [6.568, 6.095, 7.092], [8.795, 3.568, 9.78], [2.275, 9.344, 10.754], [2.917, 1.088, 16.78], [2.935, 6.519, 8.078], [3.329, 5.093, 10.252], [10.207, 0.818, 5.67], [3.209, 9.513, 6.541], [1.739, 2.248, 16.761], [10.036, 8.743, 11.896], [0.792, 9.367, 12.807], [2.723, 0.658, 12.801], [8.961, 1.11, 9.498], [2.65, 5.409, 5.744], [6.499, 6.269, 8.713], [5.604, 2.789, 10.261], [4.184, 0.282, 6.166], [2.167, 3.931, 6.285], [0.852, 5.665, 9.724], [8.343, 9.506, 8.183], [10.048, 2.59, 7.618], [7.702, 6.851, 9.667], [4.809, 4.296, 12.232], [9.527, 10.202, 9.08], [8.557, 6.041, 10.742], [0.786, 3.398, 5.582], [3.812, 5.486, 11.77], [2.323, 9.71, 12.345], [9.962, 9.355, 10.384], [4.654, 8.715, 9.884], [10.206, 5.824, 10.908], [2.064, 4.099, 7.919], [3.385, 9.686, 9.656], [3.286, 8.597, 13.094], [1.741, 9.798, 5.946], [8.871, 3.408, 11.444], [8.673, 8.107, 7.388], [3.147, 9.31, 8.144], [8.748, 9.09, 12.736], [5.432, 7.674, 14.256], [6.0, 9.305, 10.483], [3.262, 2.797, 5.88], [2.335, 5.307, 8.99], [7.186, 8.252, 10.282], [6.2, 0.304, 9.822], [5.951, 3.244, 11.79], [5.72, 9.331, 12.119], [0.245, 10.005, 6.48], [4.188, 2.52, 24.456], [5.733, 0.707, 19.065], [2.79, 4.278, 18.496], [1.747, 2.52, 24.517], [9.586, 0.8, 20.423], [2.896, 4.269, 24.091], [9.396, 7.769, 22.502], [7.977, 0.5, 16.356], [0.308, 6.018, 22.992], [9.437, 9.524, 24.453], [5.274, 5.948, 20.777], [0.22, 4.278, 18.79], [2.033, 5.99, 16.511], [3.082, 1.018, 18.434], [7.543, 2.024, 17.515], [9.436, 2.523, 24.455], [6.995, 2.521, 24.51], [2.895, 0.769, 24.09], [6.676, 0.772, 22.692], [2.656, 7.664, 18.615], [8.142, 4.271, 24.084], [3.904, 4.264, 20.358], [1.746, 9.517, 24.515], [0.309, 2.521, 22.986], [9.399, 0.777, 22.499], [1.494, 2.626, 18.827], [4.083, 0.782, 20.33], [8.296, 9.767, 20.164], [10.219, 6.027, 20.838], [2.256, 10.14, 16.42], [2.895, 7.768, 24.092], [7.767, 4.577, 19.319], [9.434, 4.175, 20.343], [5.557, 6.021, 22.982], [6.672, 4.272, 22.693], [8.143, 7.77, 24.084], [5.325, 9.511, 20.936], [6.674, 2.645, 19.144], [4.148, 0.772, 22.505], [10.466, 7.583, 18.562], [6.996, 6.022, 24.508], [4.189, 9.524, 24.462], [9.467, 7.865, 20.348], [4.147, 7.775, 22.505], [3.761, 7.778, 20.348], [8.145, 0.772, 24.082], [1.424, 0.77, 22.701], [0.311, 9.519, 22.986], [7.754, 7.395, 19.435], [6.316, 6.011, 18.932], [2.813, 2.503, 20.425], [5.558, 2.521, 22.983], [8.238, 2.304, 20.339], [2.682, 5.945, 20.413], [10.704, 2.586, 20.851], [1.422, 4.272, 22.705], [1.748, 6.018, 24.523], [4.191, 6.021, 24.459], [10.682, 9.477, 20.812], [6.996, 9.522, 24.51], [5.272, 4.127, 18.78], [2.882, 9.634, 20.292], [9.393, 4.277, 22.5], [4.144, 4.275, 22.502], [9.437, 6.02, 24.464], [5.346, 2.561, 20.86], [1.424, 7.765, 22.704], [6.568, 9.328, 19.301], [5.557, 9.522, 22.987], [1.593, 5.989, 18.458], [8.834, 1.343, 14.814], [6.673, 7.772, 22.693], [7.261, 9.253, 17.392], [8.906, 7.802, 16.71], [0.212, 0.996, 18.804], [4.197, 1.416, 15.896], [1.415, 9.518, 18.444], [1.593, 6.782, 14.274], [5.228, 7.848, 18.983], [9.753, 9.838, 16.486], [5.847, 6.139, 17.052], [7.606, 0.518, 13.084], [6.626, 10.378, 15.064], [0.463, 0.682, 14.864], [4.192, 4.742, 16.508], [2.646, 5.539, 12.873], [5.124, 8.963, 16.021], [9.038, 1.963, 12.052], [3.714, 2.331, 13.83]]}, "notes_on_the_results": {"known_limit": "Where our DFT code holds a lanthanide's 4f shell in the core, it uses pslibrary's PAW files with an added f projector. That projector was set by agreement with VASP, so a repeat in VASP isn't wholly independent. "}, "run_times": ["melt and quench of 2 cells with the learned potential PET-MAD, 64 runs (161 atoms): 2,015 to 6,331 s each on 4 vCPUs (AMD EPYC, Intel Xeon).", "r²SCAN relaxation in our DFT code, 127 runs (161 atoms): 126 to 974 s each on 16 vCPUs (AMD EPYC, Intel Xeon).", "HSE06 single point in our DFT code, 4 runs (161 atoms): 677 to 1,255 s each on 16 vCPUs (AMD EPYC, Intel Xeon)."]}